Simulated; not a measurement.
{"material": "an amorphous solid of 61.0% B₂O₃, 30.0% BaO, 9.0% Al₂O₃ by moles", "nominal_atomic_percent": {"Al": 4.39, "B": 29.76, "Ba": 7.32, "O": 58.54}, "how_its_cells_were_made": "The learned potential PET-MAD-S 1.6 cooled 6 melts of about 100 atoms (starting temperature 2700 to 3000 K) at 73 to 82 K/ps, with its pressure corrected to DFT's, to 45% of their starting temperature, and then to 300 K in a few ps. VASP, in r²SCAN+rVV10 without spin, then relaxed each glass's atoms and volume at 0 K. Springs kept the hot anions from pairing. So fast a quench leaves more disorder than a real glass has, and the composition may really crystallise or unmix.", "caution": "Some of these results are doubtful; see the notes after them.", "cell": "Number 6 of 6. One cell's values scatter about the glass's.", "atoms_in_the_cell": {"Al": 4, "B": 30, "Ba": 8, "O": 59}, "structure": {"method": "A learned potential's quench, last relaxed in r²SCAN+rVV10 by our DFT code.", "cubic_cell_side_angstrom": 10.865, "positions_angstrom": {"Al": [[6.25, 10.79, 2.08], [5.07, 0.2, 9.21], [3.38, 6.29, 5.29], [7.95, 5.64, 7.65]], "B": [[7.31, 6.0, 2.59], [10.04, 5.32, 10.23], [10.67, 5.06, 4.35], [10.5, 7.4, 5.5], [0.87, 5.98, 2.42], [8.26, 8.97, 0.82], [9.66, 1.43, 5.28], [6.63, 1.89, 0.18], [5.01, 2.58, 7.89], [5.46, 7.79, 2.37], [3.6, 10.81, 0.72], [9.9, 3.68, 6.33], [9.5, 7.08, 2.01], [1.65, 4.49, 6.4], [2.28, 3.66, 10.18], [10.53, 9.19, 7.11], [6.35, 9.83, 6.86], [0.47, 4.15, 8.57], [1.94, 9.79, 2.19], [2.88, 8.95, 7.69], [3.34, 3.47, 4.93], [7.38, 0.18, 4.75], [2.97, 7.32, 2.72], [6.77, 3.59, 9.23], [5.98, 7.28, 6.32], [0.19, 0.29, 3.4], [10.41, 0.7, 0.9], [10.78, 2.99, 10.53], [8.95, 9.19, 5.25], [8.68, 7.35, 9.75]], "Ba": [[0.95, 8.46, 10.43], [8.7, 0.22, 9.04], [1.64, 1.37, 7.53], [4.07, 10.41, 4.46], [4.39, 4.02, 2.07], [4.11, 5.69, 8.63], [8.85, 3.21, 2.3], [6.45, 3.45, 5.36]], "O": [[0.4, 4.18, 7.05], [8.73, 6.04, 2.48], [6.67, 7.12, 2.14], [8.52, 7.1, 8.44], [6.77, 1.71, 1.5], [8.3, 8.56, 10.31], [1.32, 3.04, 0.09], [3.9, 2.36, 4.47], [4.63, 7.07, 6.25], [0.07, 6.19, 5.06], [6.9, 3.19, 10.55], [2.89, 7.47, 4.13], [5.47, 9.1, 2.65], [6.33, 0.89, 10.19], [10.79, 5.39, 9.09], [1.17, 10.19, 3.3], [0.16, 9.83, 8.17], [2.43, 8.54, 2.02], [4.53, 0.35, 1.6], [4.33, 7.0, 2.24], [3.77, 10.53, 10.26], [8.81, 4.31, 6.94], [0.22, 8.02, 6.57], [10.01, 2.19, 6.39], [2.09, 3.43, 5.64], [2.28, 5.66, 6.54], [6.95, 4.9, 8.93], [2.26, 10.71, 1.23], [9.07, 8.32, 1.71], [10.45, 10.42, 0.24], [2.96, 9.92, 6.89], [2.83, 8.05, 8.58], [8.37, 1.4, 4.85], [9.32, 6.45, 10.6], [3.53, 3.95, 10.56], [6.4, 2.66, 8.26], [9.38, 9.7, 6.48], [10.47, 0.88, 2.31], [6.41, 0.5, 3.78], [4.31, 1.46, 8.22], [9.46, 7.98, 4.83], [2.2, 6.1, 2.24], [1.91, 4.04, 8.86], [10.01, 3.99, 4.89], [6.72, 0.08, 6.12], [4.53, 3.6, 7.17], [6.77, 4.85, 3.03], [10.05, 4.23, 0.16], [0.02, 6.93, 1.93], [3.87, 4.72, 4.61], [6.45, 8.58, 6.27], [10.04, 1.88, 0.25], [10.72, 0.72, 4.67], [6.82, 6.21, 6.43], [5.94, 9.96, 8.15], [8.15, 9.87, 4.43], [10.68, 2.96, 9.07], [7.53, 10.03, 1.11], [0.35, 4.88, 3.1]]}}, "density": {"method": "The volume that VASP's r²SCAN+rVV10 gave after the learned potential's quench.", "known_error": "It was 4% from the measured density (root mean square) in 45 oxide glasses and dense films.", "g_per_cm3": 3.2}, "thermal_conductivity": {"method": "Calculated by the harmonic theory of Allen and Feldman, in r²SCAN+rVV10 without spin, by our plane-wave PAW DFT code. That relaxed the cell's atoms again at its volume, to 0.003 eV/Å, and found its force constants by perturbation theory, at 500 eV and Γ. They were interpolated to 4×4×4 wavevectors, with the long-ranged forces of the Born charges. A mode's diffusivity sums its couplings to the others by the heat flux, and we gave that sum's delta function a Gaussian's standard deviation of 1.8 meV, which is four spacings of the lower half of the modes. The modes have Bose–Einstein statistics, and the structure is frozen at every temperature. Anharmonicity, the long free paths of sound waves, any electrons' heat and a film's interfaces are left out.", "known_error": "It usually reads low, and it failed its check on films. For about 55 bulk oxide glasses at room temperature, it gave a median 0.8 of the measured value, and 0.65 to 1.1 for eight in ten. About a quarter of those were measured as diffusivities, which we multiplied by our own heat capacities. For 19 oxide and nitride films the median was 0.8 too, but that range was 0.5 to 1.6, and it predicted the changes between one laboratory's films no better than assuming none. In–Zn and In–Ga–Zn oxides read 0.45 to 0.75, and no oxide of Hf or Zr could be checked. Other temperatures are nearly unchecked, and the cold values can be much lower still, as Si₃N₄'s was at 100 K.", "at_300_k_w_per_m_k": 0.572, "along_x_y_and_z_at_300_k_w_per_m_k": [0.643, 0.542, 0.531], "by_temperature_w_per_m_k": {"100 K": 0.308, "150 K": 0.398, "200 K": 0.469, "250 K": 0.525, "300 K": 0.572, "400 K": 0.643, "500 K": 0.693, "600 K": 0.728}}, "dielectric_response": {"method": "Perturbation theory in r²SCAN+rVV10 by our DFT code, on a shifted 2×2×2 mesh, with the ions' part from the harmonic modes at Γ. One soft mode can dominate that part in a cell.", "known_error": "These weren't themselves checked against measurements. In 356 oxide cells both constants were a median 2% above those of a method in VASP, whose static constant erred by about 25% against measured oxides. That one was 1.6 to 1.8 times too high for five of nine films with much La or Zr, and only 0.4 to 0.6 of the four highest measured constants, those of Nb₂O₅, SrTa₂O₆, LaLuO₃ and a bismuth borate.", "electronic_dielectric_constant": 2.59, "static_dielectric_constant": 8.19, "mean_born_charges_e": {"Al": 2.82, "B": 2.22, "Ba": 2.64, "O": -1.68}}, "notes_on_the_results": {"caution": ["In this cell, as last relaxed in r²SCAN+rVV10 by our DFT code, boron has only two neighbours within 2 Å at 1 of 30 sites. The learned potential's fast quench often leaves such atoms, which a real glass needn't have. In r²SCAN+rVV10, cells with them typically have a harmonic mode at 1,800 to 2,100 cm⁻¹, which cells without them lack."]}, "run_times": ["r²SCAN+rVV10 relaxation, perturbation theory with a field and Allen–Feldman sums in our DFT code (101 atoms): 398 s on 16 vCPUs (AMD EPYC)."]}